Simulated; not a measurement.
{"formula": "VCoRhZn", "space_group": "P4mm", "property": "electric field gradients and quadrupole couplings", "method": {"name": "r²SCAN", "program": "dft", "known_error": "In our tests on 74 crystals, none a known magnet or with a U, 83 quadrupole couplings lay typically 10% from the measured ones, but small ones can be far off, and in four salts with nearly degenerate d orbitals Fe's Mössbauer splittings were mostly 1.6 to 3 times too large."}, "notes": ["The gradients are for atoms at rest. Vzz is the tensor's principal value of largest size. A coupling is the size of eQVzz/h, for the isotope's tabulated quadrupole moment Q (Stone, IAEA, INDC(NDS)-0833, 2021).", "The gradients are those of the magnetic state, whose order, uneven filling of the orbitals or slight distortion can give a site a gradient or an asymmetry that the structure's symmetry forbids. Where it makes a site's atoms differ, the largest is given. An NQR line leaves out the hyperfine field of that order, which would split it.", "The remaining notes are on the crystal's structure and ground state.", "r²SCAN puts the magnetic metals Cr, Fe and Co too low in energy beside many of their compounds, so one that has been made can seem unstable, most of all where that element is among its competing phases.", "r²SCAN can give a metal moments that are too large, or that the real one lacks, and can choose the wrong order."], "caution": "Some of these results are doubtful; see the notes after them.", "structure": {"cell": {"a": 2.935, "c": 5.902}, "sites": [["V", "1a", 0, 0, 0], ["Co", "1b", 0.5, 0.5, 0.2307], ["Rh", "1b", 0.5, 0.5, 0.7516], ["Zn", "1a", 0, 0, 0.4745]], "relaxed_in": "r²SCAN", "starting_structure": "a calculated one from the Alexandria database"}, "values": {"sites": {"V": {"Vzz_1e21_V_per_m2": 1.93, "asymmetry": 0.2, "Vzz_axis": "along c", "isotope": "51V", "quadrupole_coupling_size_MHz": 2.43, "highest_NQR_line_MHz": 0.518}, "Co": {"Vzz_1e21_V_per_m2": 0.37, "asymmetry": 0.21, "isotope": "59Co", "quadrupole_coupling_size_MHz": 3.76, "highest_NQR_line_MHz": 0.802}, "Rh": {"Vzz_1e21_V_per_m2": -2.66, "asymmetry": 0.33}, "Zn": {"Vzz_1e21_V_per_m2": -2.22, "asymmetry": 0.29, "isotope": "67Zn", "quadrupole_coupling_size_MHz": 6.55, "highest_NQR_line_MHz": 1.93}}}, "ground_state": {"method": "r²SCAN", "program": "dft", "energy_above_hull_meV_per_atom": 37, "magnetic_order": "antiferromagnetic"}, "notes_on_the_results": {"notes": ["By Löwdin's projections, V's d orbitals hold 3.91 electrons, and dxy + dx²−y² − (dxz + dyz)/2 − dz² is +0.12, with z along the axis of Vzz. These counts move charge from anions to cations, so they compare only between sites with like neighbours, and to about 0.03 electron. A positive imbalance makes Vzz more positive, but uneven p orbitals, which aren't counted, often outweigh it.", "At Co, Rh and Zn, a coarser mesh of k-points may change the gradient by up to a quarter, or by 0.04 × 10²¹ V/m² where it is small.", "The remaining notes are on the crystal's structure and ground state.", "In its magnetic order, a distortion strains the crystal by up to 0.3%, which is averaged out in the structure that is given."]}, "run_times": {"this_property": ["r²SCAN single point with electric field gradients, 2 runs (8 atoms, spin-polarised): 1.9 min (1,792 k-points) and 3.5 min (3,800 k-points) on 16 vCPUs (AMD EPYC).", "r²SCAN single point (8 atoms, 882 k-points, spin-polarised): 68 s on 16 vCPUs (AMD EPYC).", "Together these used 1.7 vCPU-hours."]}}